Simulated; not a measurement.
{"formula": "Ho5Ge3C", "space_group": "P6_3/mcm", "property": "surface energy and work function", "of": {"face": "(1 0 -1 0)", "termination": "Ge, with Ho at 0.56 Å beneath it as cut"}, "method": {"name": "r²SCAN on a slab", "program": "our DFT code", "known_error": "In our r²SCAN tests, work functions were 0.2 eV too low on average and up to 0.7 (37 faces of 16 crystals), and five elements' mean surface energies within 21% of measurement; compounds' are untested."}, "notes": ["The surface stress is rough: in our test on one face of a metal, it went from 0.8 to 1.9 N/m with the mesh and the thickness.", "The cut breaks 22.1 Ho–Ge (3.01 to 3.10 Å) bonds per nm², for the two new faces together.", "The slab is bare and stoichiometric. A learned potential (PET-OMat) chose its cut and starting positions, from which r²SCAN relaxed it. A reconstruction may have been missed, and no other thickness was tried.", "The remaining notes are on the crystal's structure and ground state.", "Ho is calculated as trivalent, with its 4f electrons held in the core, so their moment and levels are left out. Its PAW file is pslibrary's, regenerated with an added f projector that was set by agreement with VASP."], "structure": {"cell": {"a": 8.404, "c": 6.45}, "sites": [["Ho", "4d", "1/3", "2/3", 0], ["Ho", "6g", 0.2201, 0, 0.25], ["Ge", "6g", 0.5895, 0, 0.25], ["C", "2b", 0, 0, 0]], "relaxed_in": "r²SCAN", "starting_structure": "a calculated one from the Materials Project", "slab": {"atoms": 36, "thickness_A": 14.6, "surface_cell": {"a": 6.45, "b": 8.4, "gamma": 90.0}}}, "values": {"surface_energy_J_per_m2": 1.37, "work_function_eV": 4.81, "tensile_surface_stress_averaged_over_directions_N_per_m": 0.3, "outer_atoms_move_out_from_slab_middle_A": {"Ge": -0.13}}, "ground_state": {"method": "r²SCAN", "program": "our DFT code", "energy_above_hull_meV_per_atom": 14, "magnetic_order_without_4f_moments": "none"}, "run_times": {"this_property": ["The learned potential PET-OMat, first guess at the structure, which DFT may not use (18 atoms): 9 s on 4 vCPUs (Intel Xeon).", "The learned potential PET-OMat, screening and relaxations of candidate slabs, 3 runs (at most 112 atoms): from 1.9 min (1 face) to 5.2 min (12 faces) on 16 vCPUs (Intel Xeon), summing to 9.0 min.", "Our DFT code, r²SCAN relaxation in a fixed cell, 4 runs (cell with vacuum): from 54 s (36 atoms, 30 k-points, 6 steps) to 5.9 min (108 atoms, 12 k-points, 6 steps) on 16 vCPUs, summing to 14 min.", "Our DFT code, r²SCAN single point, 8 runs: from 27 s (18 atoms, 567 k-points) to 8.3 min (108 atoms, 24 k-points, cell with vacuum) on 16 vCPUs, summing to 22 min.", "Together these used 12 vCPU-hours.", "These runs were for 4 cuts of its faces together."]}}